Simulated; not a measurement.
{"formula": "Ag6MgF8", "space_group": "R-3", "property": "Seebeck coefficient against doping and temperature", "of": {"carriers": "holes"}, "method": {"name": "Boltzmann equation at a constant relaxation time, on r²SCAN's bands with spin–orbit coupling", "program": "The DFT code and BoltzTraP2 26.3.1", "known_error": "In our tests on 18 doped crystals with gaps under 1 eV in r²SCAN, it missed 76 measured coefficients by 24 μV/K in the median, and nine in ten by under 100."}, "notes": ["BoltzTraP2 interpolated the bands from 83 k-points that symmetry leaves distinct, and misses further points near the edges by about 1 meV.", "Each mass is that of one parabolic band with as many holes and the same conductivity or Seebeck coefficient. Those are of the holes alone, and count the undoped crystal's own among them.", "The values without an axis are for grains of all orientations side by side.", "While one sign of carrier conducts, the coefficient depends on how the relaxation time changes with energy, and not on its length. The second set of values has scattering in proportion to the density of states, which in doped crystals missed measurements by more, nearly always falling short, and sometimes had the wrong sign.", "Doping only moves the Fermi level in the static crystal's bands, which is crude at 10²¹ per cm³. Phonon drag and polarons are left out, and whether the crystal can be so doped or so heated isn't calculated.", "The remaining notes are on the crystal's structure and ground state.", "r²SCAN puts Cu's and Ag's filled d levels too high, so such a compound's gap is typically 1 to 2 eV too narrow, and can close."], "caution": "Some of these results are doubtful; see the notes after them.", "structure": {"cell": {"a": 7.069, "c": 14.085}, "sites": [["Ag", "18f", 0.0004, 0.4228, 0.9063], ["Mg", "3a", 0, 0, 0], ["F", "6c", 0, 0, 0.3508], ["F", "18f", 0.0296, 0.7875, 0.9191]], "relaxed_in": "r²SCAN", "starting_structure": "a calculated one from the Alexandria database"}, "values": {"net_doping_per_cm3": [1e+18, 1e+19, 1e+20, 1e+21], "seebeck_coefficient_microvolt_per_K": {"300 K": [849, 651, 452, 252], "600 K": [614, 693, 498, 299], "900 K": [-529, -328, 485, 329]}, "seebeck_coefficient_with_scattering_by_density_of_states_microvolt_per_K": {"300 K": [871, 673, 475, 275], "600 K": [-952, 248, 500, 305], "900 K": [-499, -634, -584, 272]}, "seebeck_coefficient_by_axis_microvolt_per_K": {"a": {"300 K": [845, 647, 448, 248], "600 K": [614, 690, 494, 295], "900 K": [-528, -328, 483, 326]}, "c": {"300 K": [861, 663, 464, 266], "600 K": [611, 703, 507, 308], "900 K": [-531, -330, 492, 336]}}, "conductivity_over_relaxation_time_1e18_per_ohm_m_s": {"300 K": [0.00068, 0.0068, 0.068, 0.65], "600 K": [0.00054, 0.0046, 0.046, 0.45], "900 K": [0.055, 0.015, 0.037, 0.35]}, "conductivity_over_relaxation_time_by_axis_1e18_per_ohm_m_s": {"a": {"300 K": [0.00075, 0.0075, 0.075, 0.71], "600 K": [0.00057, 0.0049, 0.049, 0.47], "900 K": [0.057, 0.015, 0.039, 0.37]}, "c": {"300 K": [0.00054, 0.0054, 0.054, 0.52], "600 K": [0.00047, 0.004, 0.04, 0.39], "900 K": [0.05, 0.013, 0.034, 0.32]}}, "undoped_seebeck_coefficient_microvolt_per_K": {"600 K": -762, "900 K": -510}, "undoped_seebeck_coefficient_with_scattering_by_density_of_states_microvolt_per_K": {"600 K": -731, "900 K": -470}, "undoped_seebeck_coefficient_by_axis_microvolt_per_K": {"a": {"600 K": -762, "900 K": -509}, "c": {"600 K": -764, "900 K": -511}}, "undoped_conductivity_over_relaxation_time_1e18_per_ohm_m_s": {"600 K": 0.002, "900 K": 0.076}, "undoped_conductivity_over_relaxation_time_by_axis_1e18_per_ohm_m_s": {"a": {"600 K": 0.0021, "900 K": 0.079}, "c": {"600 K": 0.0019, "900 K": 0.069}}, "undoped_carriers_of_each_sign_per_cm3": {"600 K": 3.8e+16, "900 K": 1.5e+18}, "fermi_level_below_the_valence_band_top_eV": {"300 K": [-0.22, -0.16, -0.1, -0.04], "600 K": [-0.47, -0.35, -0.23, -0.11], "900 K": [-0.68, -0.55, -0.38, -0.19]}, "conductivity_mass_in_electron_masses": {"300 K": [41, 41, 41, 43], "600 K": [61, 61, 61, 63], "900 K": [78, 78, 78, 80]}, "seebeck_mass_in_electron_masses": {"300 K": [16, 16, 16, 15], "600 K": [11, 11, 11, 11], "900 K": [9.4, 9.4, 9.4, 9.2]}, "highest_power_factor_over_relaxation_time_1e10_W_per_m_K2_s": {"300 K": 4.1, "600 K": 4.0, "900 K": 3.8}, "doping_at_that_power_factor_per_cm3": {"300 K": 1e+21, "600 K": 1e+21, "900 K": 1e+21}, "seebeck_coefficient_at_that_power_factor_microvolt_per_K": {"300 K": 252, "600 K": 299, "900 K": 329}, "gap_of_these_bands_eV": 0.98}, "ground_state": {"method": "r²SCAN", "program": "dft", "energy_above_hull_meV_per_atom": 24, "magnetic_order": "none"}, "notes_on_the_results": {"notes": ["The undoped crystal's own electrons and holes change the coefficient by 10 μV/K or more up to 10¹⁸ per cm³ at 600 K and up to 10²⁰ at 900 K, and the second set's often at heavier doping and lower temperature too. Those values, of which some even have their sign reversed, hang on the gap, and on giving electrons and holes the same relaxation time. r²SCAN usually makes a gap too narrow. HSE06 gives these bands a gap of 2.28 eV.", "The holes are so heavy that they may hop rather than move in bands, which the calculation assumes.", "The bands have a gap of 0.98 eV, against a gap of 1.05 eV without spin–orbit coupling.", "Within 0.3 eV of their top, the valence bands have maxima at the zone-boundary point k = (0, 0, 1.5) (one valley), at the zone-boundary point k = (0, 0, 1.5) (one valley, 0.03 eV lower), at a point near k = (0.75, −0.43, 0.01) (2 valleys, 0.13 eV lower), at Γ (one valley, 0.17 eV lower) and further off at other points. Here k is in the reciprocal axes of the conventional cell. Valleys with a barrier of under 15 meV between them count as one.", "The undoped values hang on the gap, and the coefficient above all on the assumption that electrons and holes have the same relaxation time. At 600 K they hold only for a perfect crystal, since a real one's defects can outnumber so few carriers. At 600 K the coefficient can be tens of μV/K off, since the sums count no state over 18 kT from the Fermi level. At 300 K the gap is too wide for the sums to give them.", "The highest power factor is sought among the dopings of 10¹⁷ to 10²¹ per cm³ that give the coefficient the carriers' own sign, and leave the Fermi level within 0.5 eV of the gap. At 300, 600 and 900 K it is still rising at one of those limits."]}, "run_times": {"this_property": ["r²SCAN+SOC single point with band energies, 3 runs (15 atoms, 50 k-points): from 11 s (bands at 15 k-points) to 22 s (bands at 68 k-points) on 16 vCPUs (Intel Xeon), summing to 54 s.", "BoltzTraP2, band interpolation and Boltzmann transport (15 atoms, 21 bands, 83 irreducible k-points): 9 s on 4 vCPUs (AMD EPYC).", "BoltzTraP2, band interpolation and search for valleys (15 atoms, 21 bands, 83 irreducible k-points): 3 s on 4 vCPUs (AMD EPYC).", "Together these used 15 vCPU-minutes."]}}